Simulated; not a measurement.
{"property": "core-level binding energies and their shifts (XPS)", "surface": "bare NiAl(110)", "species": "MoOCl4 (tetrachlorooxomolybdenum), after a reaction on the surface. It is split into Cl3MoO (bonded to the surface's Al and Ni) and Cl (bonded to the surface's Al and Ni). Within the adsorbate 1 Mo–Cl bond opened.", "structure_from": "r²SCAN+rVV10 in our DFT code relaxed it, after a search with a learned potential. That search was for the whole adsorbate and met this product on the way, so other products may lie lower, and the barrier to it wasn't calculated. In that functional it lies at -3.50 eV from the clean slab and the free adsorbate.", "series": ["Core levels of the products of the adsorption of compounds of Mo on bare NiAl(110), changing the ligands", "Core levels of the products of the adsorption of MoOCl4 on bare silicides and aluminides, changing the compound"], "slab": "The slab was cut from the bulk crystal, with 4 atomic layers. The lowest 2 are held at the bulk's places. Here its cell has 32 Ni, 32 Al, Mo, O and 4 Cl in all, on 0.92 nm², which makes 1.08 of the added species per nm².", "definition": "A binding energy is the energy that takes one electron out of that atom's core shell, with the other electrons relaxed and the nuclei held, as in the main line of an X-ray photoelectron spectrum (XPS). It counts from the Fermi level. For a shift from a gas, the clean face's work function is added. A shift is this line less the other, so that a positive one is a higher binding energy. Its initial-state part is the change in the depth of the shell's Kohn–Sham level without a hole, and its final-state part is the rest, which is negative where the hole is better screened. Satellites, multiplets and vibrations are left out.", "method": "Plane-wave PAW DFT in VASP 6.6.1, in r²SCAN, RPBE and PBEsol, all on that one structure, with a cutoff of 450 eV, real-space projectors, Gaussian smearing of 0.15 eV, a Γ-centred 3×3 mesh, and the Coulomb kernel cut off across the vacuum. The PAW files are Ni, Al_GW, Mo_sv, O and Cl_GW. Each energy is the difference of two self-consistent total energies, with and without the hole (ΔSCF). The hole is spherical and has no spin, and the rest of the core is frozen. The runs have no spin. The electron goes to the Fermi level. Our own classical correction, for a charge and its mirror image with the calculated dipole, takes out the repulsion of the hole's periodic images. Charges are Bader's, from critic2, and count the hole's own. They're only a rough guide to a shift, since a hole makes its atom's basin swell, and the border between two atoms of one element moves easily. So a species' gain of Bader electrons overstates what the hole draws from the slab, most of all where its atom is bonded to the surface. A bond here is a distance within about 0.4 Å of the sum of two covalent radii.", "scale": "The calculation gives only differences, so each functional is made to match one measured line of each element, which no shift depends on: Mo 3d5/2 at 227.9 eV from the Fermi level in molybdenum (as given by the X-Ray Data Booklet); Cl 2p3/2 at 207.39 eV in HCl gas (as given by Beach, 1985); O 1s at 539.9 eV in H2O gas (as given by Ozaki et al., 2016); Al 2p3/2 at 72.7 eV from the Fermi level in aluminium (as given by Preobrajenski et al., 2021); Ni 2p3/2 at 852.8 eV from the Fermi level in NiAl (as given by Hsu et al., 1988).", "known_errors": "Our lab check was on faces of metals, clean and with atoms or small molecules. r²SCAN missed 19 measured shifts of the substrate's own top atoms by 0.07 eV on average, or 20% of their mean size (RPBE by 0.06 eV and PBEsol by 0.06 eV), and by 0.1 at most, and had the right sign in 15 of the 15 of 0.2 eV or more. It missed 34 binding energies by 0.20 eV on average, or 0.05% (RPBE by 0.26 eV and PBEsol by 0.27 eV), and by 0.7 at most. In a change of those from one species or surface to another it missed by 0.29 eV, or 23% of the changes' mean size. That met our own marks. It had no case like this one, with such a species on this sort of substrate, so these values' errors may be larger. A transition metal's own line in a compound is less sure: r²SCAN missed 6 measured shifts of Ti, Cr, Fe and Co between gases by 0.45 eV on average, or 18% (HSE06 by 0.30 eV). The scale of Mo and Al is set in a metallic crystal, and carries over to other materials less well. On such scales r²SCAN's binding energies of gases were off from measurements by -0.1 to +0.1 eV for Sn, -1.2 to -0.3 eV for Ti, -1.1 to -0.3 eV for Cr, +0.3 to +0.4 eV for Fe and +0.2 to +0.9 eV for Co (at most 0.3%), and no other element was tested. A distance between such a line and another element's has that error too, and shifts between like compounds should be surer. On the molecules by which we chose the PAW files, r²SCAN's shifts differed on average from those of all-electron PySCF, whose whole core relaxes, by 0.17 eV for Mo (3%; 4 molecules; 0.04 eV in the final-state part alone), 0.09 eV for Cl (3%; 7 molecules; 0.03 eV in the final-state part alone), 0.03 eV for O (2%; 8 molecules; 0.05 eV in the final-state part alone), 0.15 eV for Al (6%; 6 molecules; 0.09 eV in the final-state part alone) and 0.08 eV for Ni (8%; 3 molecules; 0.23 eV in the final-state part alone). In tests on Al, Cu or Ru, a line moved by 0.02 eV on average and 0.07 at most with the holes twice as far apart, at the same coverage (6 holes, in PBEsol); by 0.01 eV on average and 0.02 at most with a finer k-mesh (6 holes, in PBEsol); by 0.04 eV on average and 0.14 at most with a cutoff of 600 eV and exact projectors (6 holes, in r²SCAN). At the top of a tall species the holes' distance moved one by 0.11 eV. No thicker slab of a metal was tested. No shift of a surface species from a free molecule was checked against measurements, and such a one also has the error of the face's vacuum level. The lines are for this coverage, and include the field of the species in the other cells. In three PBEsol tests outside metals, a quarter of the coverage moved a line by 0.14 to 0.37 eV, or 14 to 27% of the species' change to the vacuum level. A line also depends on its structure: bonds 0.02 Å shorter moved one molecule's Hf 4f by 0.22 eV.", "not_calculated": "The lines of 3 further sorts of atom in or beside the species.", "substrate": {"about": "Its own lines are of a hole in a supercell of 128 atoms of the bulk crystal, at the slab's calculated lattice. The scales' crystals have lattices of their own, so even a pure metal's line can differ a little from the one that sets its scale.", "binding_energy_eV": {"Ni 2p3/2": {"r²SCAN": 852.87, "RPBE": 852.87, "PBEsol": 852.87}, "Al 2p3/2": {"r²SCAN": 72.42, "RPBE": 72.48, "PBEsol": 72.46}}, "clean_face's_work_function_eV": {"r²SCAN": 4.83, "RPBE": 4.62, "PBEsol": 4.81}, "work_function_with_the_species_in_r²SCAN_eV": 4.86}, "lines": [{"line": "Mo 3d5/2", "atom": "Mo1", "which_is": "Mo in Cl3MoO, bonded to O and 3 Cl, and to Ni and Al of the surface", "atoms_like_it_with_itself": 1, "bond_lengths_ang": {"O": [1.78], "Cl": [2.4, 2.42, 2.52], "surface Ni": [2.26], "surface Al": [3.13]}, "height_over_the_clean_face's_outermost_heavy_atom_ang": 2.0, "binding_energy_eV": {"r²SCAN": 228.97, "RPBE": 228.82, "PBEsol": 228.81}, "shifts": [{"from": "free MoOCl4's Mo bonded to O and 4 Cl", "eV": {"r²SCAN": -6.28, "RPBE": -6.12, "PBEsol": -5.91}, "initial-state_part_in_r²SCAN_eV": -2.6, "final-state_part_in_r²SCAN_eV": -3.68}], "in_r²SCAN": {"bader_charge_without_and_with_the_hole_e": [1.54, 1.12], "species'_gain_of_bader_electrons_with_the_hole": 1.26, "correction_for_the_hole's_images_already_included_eV": 0.0}}, {"line": "Cl 2p3/2", "atom": "Cl2", "which_is": "Cl, bonded to Al and 2 Ni of the surface", "atoms_like_it_with_itself": 1, "bond_lengths_ang": {"surface Al": [2.3], "surface Ni": [2.43, 2.44]}, "height_over_the_clean_face's_outermost_heavy_atom_ang": 1.7, "binding_energy_eV": {"r²SCAN": 198.92, "RPBE": 198.95, "PBEsol": 199.0}, "shifts": [{"from": "free MoOCl4's Cl bonded to Mo", "eV": {"r²SCAN": -2.05, "RPBE": -2.12, "PBEsol": -2.0}, "initial-state_part_in_r²SCAN_eV": 0.34, "final-state_part_in_r²SCAN_eV": -2.39}], "in_r²SCAN": {"bader_charge_without_and_with_the_hole_e": [-0.7, -0.13], "species'_gain_of_bader_electrons_with_the_hole": 0.51, "correction_for_the_hole's_images_already_included_eV": -0.01}}, {"line": "O 1s", "atom": "O3", "which_is": "O in Cl3MoO, bonded to Mo, and to Al of the surface", "atoms_like_it_with_itself": 1, "bond_lengths_ang": {"Mo": [1.78], "surface Al": [1.9]}, "height_over_the_clean_face's_outermost_heavy_atom_ang": 2.0, "binding_energy_eV": {"r²SCAN": 530.16, "RPBE": 530.14, "PBEsol": 530.32}, "shifts": [{"from": "free MoOCl4's O bonded to Mo", "eV": {"r²SCAN": -4.14, "RPBE": -4.17, "PBEsol": -3.98}, "initial-state_part_in_r²SCAN_eV": -1.51, "final-state_part_in_r²SCAN_eV": -2.63}], "in_r²SCAN": {"bader_charge_without_and_with_the_hole_e": [-1.12, -0.79], "species'_gain_of_bader_electrons_with_the_hole": 0.86, "correction_for_the_hole's_images_already_included_eV": 0.0}}, {"line": "Cl 2p3/2", "atom": "Cl4", "which_is": "Cl in Cl3MoO, bonded to Mo, and to Al of the surface", "atoms_like_it_with_itself": 1, "bond_lengths_ang": {"Mo": [2.52], "surface Al": [2.44]}, "height_over_the_clean_face's_outermost_heavy_atom_ang": 2.6, "binding_energy_eV": {"r²SCAN": 198.54, "RPBE": 198.55, "PBEsol": 198.6}, "shifts": [{"from": "free MoOCl4's Cl bonded to Mo", "eV": {"r²SCAN": -2.42, "RPBE": -2.52, "PBEsol": -2.4}, "initial-state_part_in_r²SCAN_eV": -0.39, "final-state_part_in_r²SCAN_eV": -2.03}], "in_r²SCAN": {"bader_charge_without_and_with_the_hole_e": [-0.73, -0.09], "species'_gain_of_bader_electrons_with_the_hole": 0.61, "correction_for_the_hole's_images_already_included_eV": -0.02}}, {"line": "Cl 2p3/2", "atom": "Cl5", "which_is": "Cl in Cl3MoO, bonded to Mo, and to Al of the surface", "atoms_like_it_with_itself": 2, "bond_lengths_ang": {"Mo": [2.42], "surface Al": [2.39]}, "height_over_the_clean_face's_outermost_heavy_atom_ang": 2.4, "binding_energy_eV": {"r²SCAN": 198.93, "RPBE": 198.96, "PBEsol": 199.0}, "shifts": [{"from": "free MoOCl4's Cl bonded to Mo", "eV": {"r²SCAN": -2.04, "RPBE": -2.11, "PBEsol": -2.0}, "initial-state_part_in_r²SCAN_eV": 0.05, "final-state_part_in_r²SCAN_eV": -2.09}], "in_r²SCAN": {"bader_charge_without_and_with_the_hole_e": [-0.69, -0.09], "species'_gain_of_bader_electrons_with_the_hole": 0.63, "range_of_the_like_atoms'_initial-state_shifts_from_this_one_eV": [0.0, 0.09], "correction_for_the_hole's_images_already_included_eV": -0.02}}, {"line": "Al 2p3/2", "atom": "Al6", "which_is": "surface Al bonded to 6 Ni and 3 Al, and to Cl and Mo of the species", "atoms_like_it_with_itself": 1, "bond_lengths_ang": {"Ni": [2.46, 2.49, 2.53, 2.53, 2.58, 2.59], "Al": [2.82, 2.89, 2.96], "species Cl": [2.39], "species Mo": [3.13]}, "height_over_the_clean_face's_outermost_heavy_atom_ang": 0.1, "binding_energy_eV": {"r²SCAN": 72.93, "RPBE": 72.95, "PBEsol": 72.94}, "shifts": [{"from": "the substrate's own line", "eV": {"r²SCAN": 0.51, "RPBE": 0.48, "PBEsol": 0.48}, "initial-state_part_in_r²SCAN_eV": 0.6, "final-state_part_in_r²SCAN_eV": -0.09}], "in_r²SCAN": {"bader_charge_without_and_with_the_hole_e": [1.77, 0.29], "correction_for_the_hole's_images_already_included_eV": 0.0}}, {"line": "Ni 2p3/2", "atom": "Ni7", "which_is": "surface Ni bonded to 6 Al and 4 Ni, and to Cl of the species", "atoms_like_it_with_itself": 2, "bond_lengths_ang": {"Al": [2.34, 2.39, 2.49, 2.52, 2.6, 2.64], "Ni": [2.68, 2.72, 2.81, 3.03], "species Cl": [2.43]}, "height_over_the_clean_face's_outermost_heavy_atom_ang": -0.2, "binding_energy_eV": {"r²SCAN": 852.44, "RPBE": 852.43, "PBEsol": 852.44}, "shifts": [{"from": "the substrate's own line", "eV": {"r²SCAN": -0.44, "RPBE": -0.44, "PBEsol": -0.43}, "initial-state_part_in_r²SCAN_eV": -0.53, "final-state_part_in_r²SCAN_eV": 0.09}], "in_r²SCAN": {"bader_charge_without_and_with_the_hole_e": [-1.33, -0.6], "range_of_the_like_atoms'_initial-state_shifts_from_this_one_eV": [0.0, 0.12], "correction_for_the_hole's_images_already_included_eV": 0.0}}, {"line": "Ni 2p3/2", "atom": "Ni8", "which_is": "surface Ni bonded to 6 Al and 4 Ni, and to Mo of the species", "atoms_like_it_with_itself": 1, "bond_lengths_ang": {"Al": [2.35, 2.4, 2.48, 2.53, 2.53, 2.63], "Ni": [2.69, 2.73, 2.81, 3.03], "species Mo": [2.26]}, "height_over_the_clean_face's_outermost_heavy_atom_ang": -0.2, "binding_energy_eV": {"r²SCAN": 853.36, "RPBE": 853.31, "PBEsol": 853.3}, "shifts": [{"from": "the substrate's own line", "eV": {"r²SCAN": 0.48, "RPBE": 0.44, "PBEsol": 0.43}, "initial-state_part_in_r²SCAN_eV": 0.63, "final-state_part_in_r²SCAN_eV": -0.15}], "in_r²SCAN": {"bader_charge_without_and_with_the_hole_e": [-1.86, -1.19], "correction_for_the_hole's_images_already_included_eV": 0.0}}, {"line": "Al 2p3/2", "atom": "Al9", "which_is": "surface Al bonded to 6 Ni and 2 Al, and to O of the species", "atoms_like_it_with_itself": 1, "bond_lengths_ang": {"Ni": [2.45, 2.48, 2.63, 2.64, 2.64, 2.67], "Al": [2.89, 2.89], "species O": [1.9]}, "height_over_the_clean_face's_outermost_heavy_atom_ang": 0.2, "binding_energy_eV": {"r²SCAN": 72.94, "RPBE": 72.97, "PBEsol": 72.95}, "shifts": [{"from": "the substrate's own line", "eV": {"r²SCAN": 0.52, "RPBE": 0.49, "PBEsol": 0.49}, "initial-state_part_in_r²SCAN_eV": 0.55, "final-state_part_in_r²SCAN_eV": -0.03}], "in_r²SCAN": {"bader_charge_without_and_with_the_hole_e": [1.82, 0.53], "correction_for_the_hole's_images_already_included_eV": 0.0}}], "agreement_of_the_functionals": {"shifts_whose_sign_they_agree_on": 9, "shifts_whose_sign_they_disagree_on": 0, "their_mean_span": "0.11 eV, or 5% of the shifts' mean size"}, "clean_face's_top_atoms'_binding_energies_in_r²SCAN_eV": ["Al bonded to 6 Ni and 4 Al, 0.0 Å deep: 72.25", "Ni bonded to 6 Al and 4 Ni, 0.2 Å deep: 852.50", "Al bonded to 8 Ni and 6 Al, 2.1 Å deep: 72.27", "Ni bonded to 8 Al and 6 Ni, 2.1 Å deep: 852.83"], "structure": {"about": "In Å, with z along the outward normal. The atoms with lines are numbered, and the rest of the species and the slab's nearest atoms follow.", "cell_ang": [[11.43, 0.0, 0.0], [-5.715, 8.082, 0.0], [0.0, 0.0, 19.0]], "atoms": ["Mo1 0.00 0.00 0.00", "Cl2 -4.16 0.41 -0.32", "O3 -1.17 1.34 0.03", "Cl4 1.70 -1.76 0.60", "Cl5 1.77 1.58 0.44", "Al6 1.60 1.88 -1.92", "Ni7 -2.80 -0.23 -2.23", "Ni8 0.22 -0.22 -2.24", "Al9 -1.28 1.88 -1.79", "Cl -1.53 -1.80 0.47", "Al -4.17 1.98 -1.99", "Al -4.16 -0.18 -4.13", "Al 1.59 -0.18 -4.15", "Al -1.30 -0.18 -4.09", "Al -1.30 -2.22 -1.90", "Ni -5.61 -0.21 -2.18", "Al 1.60 -2.24 -1.79", "Ni 0.11 3.84 -2.24", "Ni 3.02 3.86 -2.25", "Ni -2.69 3.88 -2.22", "Al -4.18 -2.30 -2.09", "Ni 3.03 -0.18 -2.25", "Ni 0.13 1.82 -4.04", "Ni 2.98 1.84 -4.11", "Ni -2.70 1.83 -4.01", "Ni -2.70 -2.18 -4.07", "Ni 0.15 -2.20 -4.06", "Al 4.42 1.87 -2.06", "Al 1.57 3.85 -4.13", "Al -1.29 3.85 -4.13"]}, "run_times": ["the ground state of a slab in VASP, in PBEsol and then RPBE and then r²SCAN (70 atoms): 1,394 s on 16 vCPUs (Intel Xeon).", "a core hole of a slab in VASP, in PBEsol and then RPBE and then r²SCAN, 9 runs (70 atoms): 800 to 1,614 s each on 16 vCPUs (AMD EPYC, Intel Xeon)."]}